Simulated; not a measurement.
{"formula": "Mg4CuAg2", "space_group": "R-3m", "property": "optical response and colour of a metal", "method": {"name": "r²SCAN", "program": "dft", "known_error": "In our tests on 21 metals, its reflectance near 633 nm missed the measured one by 4 percentage points in the median, but by 19 to 28 in copper, TiN and AuAl₂, and in an earlier test by 38 in VN."}, "notes": ["The spectrum is that of independent particles, without local fields or spin–orbit coupling. The free electrons' damping isn't calculated, but taken as 0.1 eV. The transitions between bands are smeared by 0.1 eV, and their lifetimes, which would smooth peaks and dips, are left out.", "A reflectance is a flat surface's at normal incidence, and the colour is that of its mirror reflection in daylight. They and ε are means over polarisations. The film is free-standing and has that mean ε, and the sunlight is AM1.5G. The sphere is far smaller than the wavelength, and a value for a range is a mean over photon energy. The dip is the lowest clear local minimum from 390 to 750 nm, and its place is only rough.", "r²SCAN puts the filled d bands of Ag too high, so any transitions from them begin too low, in a true metal by some tenths of an eV.", "The lowest plasmon is taken as the first energy at which ε₁ rises through zero with an ε₂ under 2, or under 5 if that zero is sharp. The strongest peak of energy loss can lie far higher. Over 8 eV ε₁ often grazes zero, so the plasmon can be many eV wide, and another zero could have counted. Its energy hasn't been tested against measurement."], "structure": {"cell": {"a": 4.58, "c": 21.948}, "sites": [["Mg", "6c", 0, 0, 0.1266], ["Mg", "6c", 0, 0, 0.3784], ["Cu", "3a", 0, 0, 0], ["Ag", "6c", 0, 0, 0.2544]], "relaxed_in": "r²SCAN", "starting_structure": "a calculated one from the Alexandria database"}, "values": {"unscreened_plasma_energy_of_free_electrons_eV": 6.29, "least_unscreened_plasma_energy_over_polarisations_eV": 5.31, "polarisation_of_plasmon_and_onset": "across c", "lowest_plasmon_eV": 9.62, "interband_onset_eV": null, "reflectance_percent": {"450 nm": 77, "550 nm": 63, "633 nm": 72, "650 nm": 74}, "permittivity_at_633_nm": {"ε1": -13, "ε2": 11}, "dip_in_reflectance": {"wavelength_nm": 550, "reflectance_percent": 63}, "interband_ε2": {"0.5 eV": 69, "0.75 eV": 72, "1 eV": 51, "1.25 eV": 25, "1.5 eV": 13, "2 eV": 10, "3 eV": 5.4, "5 eV": 1.9}, "plasmonic_quality_−ε1/ε2_at_633_nm": 1.2, "colour_CIELAB": {"L*": 85, "a*": 6, "b*": -8, "C*": 10}, "sunlight_absorbed_by_an_opaque_piece_percent": 21, "daylight_through_a_10_nm_film_percent": 29, "width_of_hyperbolic_range_eV": 0.0, "absorption_of_a_small_sphere_in_water_um2_per_um3": {"400 to 700 nm": 16, "700 to 1350 nm": 2.2}, "mean_interband_ε2_from_800_to_2500_nm": 46}, "ground_state": {"method": "r²SCAN", "program": "dft", "energy_above_hull_meV_per_atom": 73, "magnetic_order": "none"}, "notes_on_the_results": {"notes": ["The free electrons' plasma energy is 6.29 eV (6.7 across c and 5.3 along c). The plasmon is given for light polarised across c, where the crystal conducts best. With the transitions between bands, the lowest plasmon lies at 9.62 eV, where that polarisation's ε₁ rises through zero and ε₂, with the free electrons' part, is 0.92.", "Up to 8 eV, the mean ε₂ of the transitions between bands has a local peak of 15 at 2.4 eV. For light polarised across c, the ε₂ of the transitions between bands is already over 1 at 0.3 eV, the lowest energy that is looked at, so no onset is given. A clear window, in which it stays under 1 just above the plasmon, is looked for only where the plasmon lies under 5 eV.", "At 633 nm, by axis, ε is −9.9 + 9.4i across c and −19 + 13i along c. Depending on the polarisation, it reflects 68% across c and 79% along c, a contrast of 10 points by the unrounded values.", "Between 0.5 and 5 eV, a small sphere of it in water absorbs with its most prominent peak at 2.16 eV, where its cross-section for each volume is 16 μm² per μm³ and ε is −6.5 + 12i for the polarisation that absorbs most. By 5 eV that cross-section has risen further, to 266. The sphere's plasmon needs ε₁ near −3.5 and a small ε₂."]}, "run_times": {"this_property": ["r²SCAN single point with independent-particle optics (7 atoms, 500 k-points, 89 bands, k·p interpolation between the k-points): 57 s on 4 vCPUs (AMD EPYC)."]}}